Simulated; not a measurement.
{"material": "ScAu on GaN(10-10)", "family": "contacts to nitride semiconductors", "design": {"semiconductor": "GaN", "face": "(10-10)", "contact": "ScAu"}, "name": "ScAu on GaN(10-10)", "semiconductor": "GaN", "semiconductor_face": "(10-10)", "contact": "ScAu", "contact_structure": "relaxed from COD 1510291", "contact_space_group": "Pm-3m", "spin": "none, so any magnetic order is left out", "terminating_element": null, "segregated_element": null, "method": "Periodic cells of alternating semiconductor and contact, each with two interfaces and its own orientation of the contact, which takes the strain. The learned potential PET-MAD chose each cell's endings and arrangement. Our DFT code then relaxed all but the semiconductor's middle in r²SCAN (PAW, 480 eV). A barrier joins r²SCAN's Fermi level to the bulk's HSE06 band edges through the electrostatic potential in that middle, with spin–orbit coupling in the valence edge. It and the interface energy are means of the cell's two interfaces. The interface energy is against the bulk semiconductor and the strained contact, whose strain energy is the learned potential's, at the chemical potentials given, which are in the middle of any range that is left free, and against the pure element for any added atoms. That with no reservoir has each cell at the potentials that favour it least, of those that the two crystals allow. A relaxation has settled once its forces are under 0.12 eV/Å and the next step promises under 0.03 eV, or once they are under 0.35 eV/Å and two steps have gained under 0.03 eV.", "check_against_measurements": {"summary": "This method failed its comparison with measurements on such contacts. Against published electron barriers of 13 contacts on GaN and AlN, it was 1.16 eV off (root mean square), though studies of n-type and p-type layers differ by more than that among themselves. Within one study, the difference between two contacts was 1.00 eV off, which is worse than the 0.42 eV of predicting none. AlGaN₂, BN, most compounds and interface energies are unchecked. That comparison came before the search was made to favour stoichiometric faces, and a rerun of most of its cases was still worse than predicting none. The calculated gaps of GaN and AlN are 3.15 and 5.61 eV, against a measured 3.43 (Liu et al., MRS Proceedings) and 6.02 (Physical Review B 82, 075208, 2010). So these values are this method's, and aren't known to be a real contact's.", "properties": {}}, "notes": ["every interface is clean and at 0 K; the search lets the outer 3 to 4 Å of each crystal mix, which for a reactive metal can take up most or all of the contact, as that may be only 11 Å thick", "the search is short and can miss the lowest arrangement, and the barriers have no image lowering or band bending", "the k-mesh is shifted to leave out the zone's centre, so states at a band's very edge aren't sampled; a negative barrier means that the Fermi level lies in the band, and its size is rough", "VASP supplied the band edges' small steps from the k-mesh to the true extrema, and the spin–orbit shift", "in choosing the cells, any more or less N than a stoichiometric face has was priced at whichever end of the semiconductor's range of chemical potentials favours it least"], "caution": "Some of these results are doubtful; see the notes after them.", "electron_barrier_eV": 0.24, "hole_barrier_eV": 2.91, "hse06_band_gap_eV": 3.15, "interface_energy_J_per_m2": -0.89, "interface_energy_with_no_reservoir_J_per_m2": 0.51, "values_are": "means over the cells", "cells_without_a_result": 0, "barrier_standard_error_eV": 0.27, "barrier_standard_error_is": "from the 0.27 eV by which such a contact's cells usually scatter", "chemical_potentials_against_the_elements_eV": {"Ga": -0.65, "N": -0.65, "Sc": -0.88, "Au": -0.88}, "cells": [{"contact_face": "(100)", "contact_strains_percent": [2.3, -5.8], "area_angstrom2": 66.2, "formula": "Au24Ga62N69Sc32", "electron_barrier_eV": 0.24, "hole_barrier_eV": 2.91, "interface_energy_J_per_m2": -0.89, "rough_electron_barriers_at_the_semiconductors_upper_and_lower_faces_from_the_field_in_its_middle_eV": [0.11, 0.38], "k_mesh": [4, 4, 1], "largest_force_eV_per_angstrom": 0.075, "relaxation_settled": true, "thickest_mixed_layer_angstrom": 2.6, "contact_atoms": 56, "contact_atoms_over_3.6_angstrom_from_the_semiconductors": 31, "structure_from_the_learned_potential": {"lattice_angstrom": [[6.377, 0.0, 0.0], [0.0, 10.388, 0.0], [-3.177, -1.252, 38.989]], "species": ["Au", "Au", "Au", "Au", "Au", "Au", "Sc", "Sc", "Sc", "Sc", "Sc", "N", "Sc", "N", "N", "Ga", "N", "Sc", "N", "N", "N", "N", "Ga", "Ga", "Ga", "Ga", "Ga", "Ga", "Ga", "N", "N", "N", "N", "N", "N", "N", "N", "Ga", "Ga", "Ga", "Ga", "Ga", "N", "Ga", "N", "Ga", "N", "Ga", "N", "Ga", "N", "Ga", "N", "Ga", "N", "Ga", "N", "Ga", "N", "Ga", "N", "Ga", "N", "Ga", "N", "Ga", "N", "Ga", "N", "Ga", "N", "Ga", "N", "Ga", "N", "Ga", "N", "Ga", "N", "Ga", "N", "Ga", "N", "Ga", "N", "Ga", "N", "Ga", "N", "Ga", "N", "Ga", "N", "Ga", "N", "Ga", "N", "Ga", "N", "Ga", "N", "Ga", "N", "Ga", "N", "Ga", "Ga", "Ga", "Ga", "N", "N", "N", "N", "N", "N", "N", "Ga", "N", "Ga", "Ga", "Ga", "Ga", "Ga", "Ga", "Ga", "N", "N", "N", "N", "N", "N", "Ga", "N", "Ga", "Ga", "Ga", "N", "Sc", "Sc", "Sc", "Ga", "N", "N", "N", "N", "N", "Sc", "Sc", "Sc", "Sc", "Ga", "Au", "Au", "Au", "Au", "Au", "Au", "Sc", "Sc", "Sc", "Sc", "Sc", "Sc", "Au", "Au", "Au", "Au", "Au", "Au", "Sc", "Sc", "Sc", "Sc", "Sc", "Sc", "Au", "Au", "Au", "Au", "Au", "Au", "Sc", "Sc", "Sc", "Sc", "Sc", "Sc"], "cartesian_positions_angstrom": [[1.349, 3.305, -13.805], [4.814, 3.262, -13.784], [1.484, 6.442, -13.332], [4.664, 10.267, -13.354], [4.718, 6.316, -13.165], [1.616, 0.183, -12.95], [6.376, 8.356, -11.835], [3.152, 8.3, -11.832], [3.009, 2.561, -11.8], [4.74, 5.137, -10.46], [1.61, 5.397, -10.467], [4.643, 2.978, -10.383], [4.781, 0.27, -10.339], [4.773, 8.429, -10.284], [1.807, 3.341, -10.323], [1.601, 10.416, -10.295], [1.583, 8.244, -10.238], [0.085, 2.692, -9.354], [6.33, 5.747, -9.284], [3.222, 5.848, -9.255], [0.073, 0.606, -9.238], [3.124, 0.647, -9.19], [6.336, 7.717, -9.142], [3.216, 7.767, -9.124], [3.19, 2.614, -9.096], [3.191, 5.208, -7.376], [0.014, 10.395, -7.382], [6.371, 5.181, -7.359], [3.174, 10.396, -7.346], [6.372, 8.418, -7.381], [3.187, 8.437, -7.36], [0.005, 3.244, -7.341], [3.192, 3.25, -7.321], [1.592, 5.835, -6.464], [4.788, 0.633, -6.46], [4.781, 5.839, -6.452], [1.587, 0.633, -6.432], [1.589, 7.783, -6.424], [4.783, 7.788, -6.414], [4.806, 2.594, -6.414], [1.58, 2.595, -6.406], [4.784, 0.006, -4.594], [4.783, 8.437, -4.609], [4.782, 5.194, -4.591], [4.781, 3.238, -4.6], [1.593, 0.0, -4.583], [1.592, 8.431, -4.614], [1.595, 5.198, -4.594], [1.596, 3.242, -4.597], [3.188, 7.792, -3.682], [3.188, 5.836, -3.682], [3.188, 2.599, -3.682], [3.188, 0.642, -3.682], [6.377, 7.792, -3.682], [6.377, 5.836, -3.682], [6.377, 2.599, -3.682], [6.377, 0.642, -3.682], [6.377, 0.002, -1.841], [6.377, 8.433, -1.841], [6.377, 5.196, -1.841], [6.377, 3.239, -1.841], [3.188, 0.002, -1.841], [3.188, 8.433, -1.841], [3.188, 5.196, -1.841], [3.188, 3.239, -1.841], [4.783, 7.792, -0.92], [4.783, 5.836, -0.92], [4.783, 2.599, -0.92], [4.783, 0.642, -0.92], [1.594, 7.792, -0.92], [1.594, 5.836, -0.92], [1.594, 2.599, -0.92], [1.594, 0.642, -0.92], [1.594, 0.002, 0.92], [1.594, 8.433, 0.92], [1.594, 5.196, 0.92], [1.594, 3.239, 0.92], [4.783, 0.002, 0.92], [4.783, 8.433, 0.92], [4.783, 5.196, 0.92], [4.783, 3.239, 0.92], [6.377, 7.792, 1.841], [6.377, 5.836, 1.841], [6.377, 2.599, 1.841], [6.377, 0.642, 1.841], [3.188, 7.792, 1.841], [3.188, 5.836, 1.841], [3.188, 2.599, 1.841], [3.188, 0.642, 1.841], [3.188, 0.002, 3.682], [3.188, 8.433, 3.682], [3.188, 5.196, 3.682], [3.188, 3.239, 3.682], [6.377, 0.002, 3.682], [6.377, 8.433, 3.682], [6.377, 5.196, 3.682], [6.377, 3.239, 3.682], [1.596, 7.801, 4.591], [1.596, 5.84, 4.598], [1.595, 2.597, 4.595], [1.596, 0.644, 4.612], [4.782, 7.799, 4.59], [4.78, 5.841, 4.595], [4.783, 2.597, 4.593], [4.781, 0.645, 4.604], [4.768, 5.186, 6.392], [1.608, 5.184, 6.396], [4.776, 10.386, 6.42], [1.602, 10.391, 6.435], [1.597, 8.436, 6.448], [4.775, 8.432, 6.447], [1.598, 3.232, 6.473], [4.784, 3.236, 6.467], [6.375, 5.858, 7.282], [3.189, 5.841, 7.346], [6.366, 0.631, 7.35], [-0.002, 7.821, 7.345], [3.201, 0.623, 7.384], [3.185, 7.808, 7.366], [0.001, 2.579, 7.369], [3.195, 2.574, 7.376], [6.36, 5.205, 9.015], [3.19, 5.187, 9.121], [6.37, 10.352, 9.152], [3.187, 10.354, 9.212], [-0.008, 8.381, 9.222], [3.177, 8.382, 9.244], [3.207, 3.235, 9.259], [-0.001, 3.264, 9.282], [1.572, 0.673, 10.028], [4.811, 0.625, 10.142], [4.777, 7.735, 10.17], [1.59, 5.747, 10.214], [1.614, 2.6, 10.168], [4.789, 2.579, 10.204], [1.582, 7.737, 10.189], [4.796, 5.744, 10.23], [0.078, 4.916, 11.556], [3.28, 4.887, 11.878], [1.367, 10.409, 11.962], [4.841, 10.323, 11.976], [4.781, 8.328, 11.995], [4.766, 3.371, 12.067], [1.503, 8.328, 12.032], [1.631, 3.338, 12.076], [3.156, 0.259, 12.804], [3.204, 2.233, 13.256], [3.163, 8.447, 13.262], [6.316, 7.805, 13.272], [6.354, 3.006, 13.512], [6.127, 0.323, 14.247], [4.652, 5.584, 14.627], [1.359, 5.481, 14.686], [1.433, 8.927, 15.535], [1.565, 1.995, 15.592], [4.755, 8.882, 15.595], [4.675, 2.055, 15.646], [6.283, 6.976, 16.792], [6.294, 3.889, 16.875], [6.29, 0.282, 17.169], [3.073, 7.028, 16.674], [3.084, 3.956, 16.717], [3.111, 0.228, 17.1], [1.512, 8.739, 18.575], [1.515, 5.452, 18.715], [1.525, 2.166, 18.641], [4.679, 8.73, 18.619], [4.668, 5.472, 18.689], [4.671, 2.165, 18.656], [6.298, 7.203, 20.361], [6.288, 3.733, 20.449], [6.288, 0.228, 20.394], [3.072, 7.197, 20.404], [3.094, 3.76, 20.401], [3.082, 0.214, 20.357], [1.46, 8.821, 22.292], [1.438, 5.606, 22.158], [1.542, 1.913, 22.058], [4.699, 8.847, 22.057], [4.725, 5.577, 22.11], [4.659, 1.945, 22.06], [6.207, 7.212, 24.012], [6.297, 3.741, 23.85], [6.267, 0.256, 23.86], [3.072, 7.144, 24.008], [3.083, 3.852, 23.706], [3.16, 0.079, 23.867]]}, "structure_relaxed_in_r2scan": {"lattice_angstrom": [[6.377, 0.0, 0.0], [0.0, 10.388, 0.0], [-3.16, -1.264, 39.003]], "species": ["Au", "Au", "Au", "Au", "Au", "Au", "Sc", "Sc", "Sc", "Sc", "Sc", "N", "Sc", "N", "N", "Ga", "N", "Sc", "N", "N", "N", "N", "Ga", "Ga", "Ga", "Ga", "Ga", "Ga", "Ga", "N", "N", "N", "N", "N", "N", "N", "N", "Ga", "Ga", "Ga", "Ga", "Ga", "N", "Ga", "N", "Ga", "N", "Ga", "N", "Ga", "N", "Ga", "N", "Ga", "N", "Ga", "N", "Ga", "N", "Ga", "N", "Ga", "N", "Ga", "N", "Ga", "N", "Ga", "N", "Ga", "N", "Ga", "N", "Ga", "N", "Ga", "N", "Ga", "N", "Ga", "N", "Ga", "N", "Ga", "N", "Ga", "N", "Ga", "N", "Ga", "N", "Ga", "N", "Ga", "N", "Ga", "N", "Ga", "N", "Ga", "N", "Ga", "N", "Ga", "N", "Ga", "Ga", "Ga", "Ga", "N", "N", "N", "N", "N", "N", "N", "Ga", "N", "Ga", "Ga", "Ga", "Ga", "Ga", "Ga", "Ga", "N", "N", "N", "N", "N", "N", "Ga", "N", "Ga", "Ga", "Ga", "N", "Sc", "Sc", "Sc", "Ga", "N", "N", "N", "N", "N", "Sc", "Sc", "Sc", "Sc", "Ga", "Au", "Au", "Au", "Au", "Au", "Au", "Sc", "Sc", "Sc", "Sc", "Sc", "Sc", "Au", "Au", "Au", "Au", "Au", "Au", "Sc", "Sc", "Sc", "Sc", "Sc", "Sc", "Au", "Au", "Au", "Au", "Au", "Au", "Sc", "Sc", "Sc", "Sc", "Sc", "Sc"], "cartesian_positions_angstrom": [[1.303, 3.354, -13.803], [4.795, 3.273, -13.811], [1.435, 6.411, -13.301], [4.626, 10.194, -13.35], [4.694, 6.206, -13.042], [1.6, 0.257, -12.916], [6.343, 8.319, -11.837], [3.163, 8.264, -11.848], [2.985, 2.646, -11.829], [4.728, 5.136, -10.44], [1.609, 5.456, -10.459], [4.66, 2.951, -10.356], [4.774, 0.298, -10.378], [4.776, 8.463, -10.233], [1.828, 3.398, -10.286], [1.589, 10.414, -10.313], [1.58, 8.258, -10.212], [0.1, 2.7, -9.376], [6.326, 5.757, -9.248], [3.223, 5.869, -9.213], [0.065, 0.613, -9.234], [3.109, 0.641, -9.185], [6.326, 7.734, -9.142], [3.223, 7.793, -9.124], [3.194, 2.611, -9.105], [3.191, 5.214, -7.386], [0.011, 10.403, -7.404], [6.37, 5.185, -7.37], [3.173, 10.403, -7.364], [6.371, 8.427, -7.359], [3.187, 8.448, -7.334], [0.007, 3.248, -7.332], [3.196, 3.258, -7.313], [1.592, 5.84, -6.452], [4.788, 0.64, -6.457], [4.781, 5.844, -6.44], [1.586, 0.641, -6.428], [1.589, 7.787, -6.431], [4.782, 7.792, -6.418], [4.806, 2.598, -6.426], [1.584, 2.599, -6.418], [4.784, 0.009, -4.609], [4.783, 8.439, -4.595], [4.782, 5.193, -4.602], [4.782, 3.238, -4.59], [1.592, 0.002, -4.597], [1.593, 8.432, -4.601], [1.594, 5.197, -4.606], [1.596, 3.243, -4.588], [3.188, 7.792, -3.682], [3.188, 5.836, -3.682], [3.188, 2.599, -3.682], [3.188, 0.642, -3.682], [6.377, 7.792, -3.682], [6.377, 5.836, -3.682], [6.377, 2.599, -3.682], [6.377, 0.642, -3.682], [6.377, 0.002, -1.841], [6.377, 8.433, -1.841], [6.377, 5.196, -1.841], [6.377, 3.239, -1.841], [3.188, 0.002, -1.841], [3.188, 8.433, -1.841], [3.188, 5.196, -1.841], [3.188, 3.239, -1.841], [4.783, 7.792, -0.92], [4.783, 5.836, -0.92], [4.783, 2.599, -0.92], [4.783, 0.642, -0.92], [1.594, 7.792, -0.92], [1.594, 5.836, -0.92], [1.594, 2.599, -0.92], [1.594, 0.642, -0.92], [1.594, 0.002, 0.92], [1.594, 8.433, 0.92], [1.594, 5.196, 0.92], [1.594, 3.239, 0.92], [4.783, 0.002, 0.92], [4.783, 8.433, 0.92], [4.783, 5.196, 0.92], [4.783, 3.239, 0.92], [6.377, 7.792, 1.841], [6.377, 5.836, 1.841], [6.377, 2.599, 1.841], [6.377, 0.642, 1.841], [3.188, 7.792, 1.841], [3.188, 5.836, 1.841], [3.188, 2.599, 1.841], [3.188, 0.642, 1.841], [3.188, 0.002, 3.682], [3.188, 8.433, 3.682], [3.188, 5.196, 3.682], [3.188, 3.239, 3.682], [6.377, 0.002, 3.682], [6.377, 8.433, 3.682], [6.377, 5.196, 3.682], [6.377, 3.239, 3.682], [1.595, 7.798, 4.599], [1.596, 5.839, 4.593], [1.595, 2.596, 4.605], [1.596, 0.643, 4.603], [4.781, 7.797, 4.597], [4.78, 5.839, 4.588], [4.784, 2.596, 4.603], [4.781, 0.643, 4.595], [4.769, 5.186, 6.403], [1.604, 5.186, 6.411], [4.778, 10.39, 6.429], [1.603, 10.394, 6.444], [1.596, 8.438, 6.438], [4.775, 8.435, 6.436], [1.603, 3.233, 6.462], [4.788, 3.235, 6.457], [6.371, 5.856, 7.284], [3.19, 5.842, 7.336], [6.37, 0.637, 7.34], [-0.003, 7.819, 7.352], [3.201, 0.629, 7.371], [3.184, 7.809, 7.372], [0.007, 2.584, 7.385], [3.199, 2.579, 7.39], [6.344, 5.209, 9.047], [3.183, 5.19, 9.139], [6.371, 10.369, 9.168], [3.195, 10.372, 9.23], [-0.011, 8.398, 9.198], [3.18, 8.401, 9.22], [3.22, 3.238, 9.238], [0.015, 3.262, 9.246], [1.578, 0.674, 10.028], [4.812, 0.633, 10.133], [4.776, 7.743, 10.164], [1.58, 5.776, 10.149], [1.63, 2.607, 10.187], [4.811, 2.587, 10.21], [1.581, 7.76, 10.176], [4.792, 5.755, 10.203], [0.246, 4.926, 11.623], [3.473, 4.898, 11.94], [1.369, 10.407, 11.992], [4.856, 10.309, 11.99], [4.769, 8.325, 11.964], [4.837, 3.346, 12.034], [1.501, 8.337, 11.994], [1.667, 3.336, 12.059], [3.163, 0.258, 12.791], [3.222, 2.204, 13.303], [3.148, 8.413, 13.26], [6.305, 7.776, 13.246], [6.356, 3.041, 13.562], [6.14, 0.326, 14.272], [4.678, 5.65, 14.506], [1.354, 5.546, 14.736], [1.397, 8.937, 15.53], [1.524, 1.976, 15.601], [4.757, 8.88, 15.608], [4.722, 2.08, 15.678], [6.281, 6.973, 16.812], [6.29, 3.935, 16.905], [6.28, 0.276, 17.254], [3.069, 7.018, 16.678], [3.07, 3.958, 16.701], [3.104, 0.248, 17.11], [1.537, 8.709, 18.519], [1.536, 5.43, 18.813], [1.532, 2.216, 18.62], [4.631, 8.725, 18.634], [4.634, 5.491, 18.667], [4.68, 2.198, 18.691], [6.309, 7.23, 20.335], [6.301, 3.734, 20.5], [6.3, 0.255, 20.432], [3.044, 7.207, 20.464], [3.098, 3.772, 20.449], [3.069, 0.195, 20.368], [1.415, 8.83, 22.399], [1.341, 5.718, 22.272], [1.573, 1.917, 22.07], [4.715, 8.881, 21.959], [4.739, 5.568, 21.984], [4.62, 1.86, 22.107], [6.116, 7.226, 23.991], [6.292, 3.786, 23.879], [6.279, 0.258, 23.877], [3.014, 7.114, 23.993], [3.075, 3.92, 23.683], [3.169, 0.019, 23.913]]}}], "notes_on_the_results": {"notes": ["in cell 1 one or more of the contact's atoms have at least four N neighbours, as in their nitride, which the mixed layer's thickness can miss; the barrier is that of this reacted interface", "in cell 1 the two interfaces together hold much more N than the semiconductor's formula gives, as the search could add and remove atoms; a real contact with less N to draw on could have another barrier", "at electron barriers under 0.29 eV the Fermi level is inside r²SCAN's own conduction band, whose electrons may hold the barrier up", "in its cell the two crystals have mixed, so the interface isn't abrupt: the barrier there is that of the mixed layer found, and not of the contact's own crystal and face, and the interface energy includes the heat of that reaction, as far as this thin cell and short search let it go", "the search could add or remove atoms at the chemical potentials given, as if from a reservoir, and the interface energy includes what that gained; had the two crystals been their only source, with pure elements left over, the same cells would give 0.51 J/m², or less if those elements reacted in turn"]}, "run_times": ["structure search with the learned potential PET-MAD (187 atoms): 1,149 s on 16 vCPUs (AMD EPYC).", "r²SCAN relaxation in our DFT code (187 atoms): 1,007 s on 16 vCPUs (Intel Xeon).", "r²SCAN single point in our DFT code (187 atoms): 3,063 s on 16 vCPUs (Intel Xeon)."]}